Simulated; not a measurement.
{"formula": "AgAu6Sn", "space_group": "Amm2", "property": "optical response and colour of a metal", "method": {"name": "r²SCAN", "program": "dft", "known_error": "In our tests on 21 metals, its reflectance near 633 nm missed the measured one by 4 percentage points in the median, but by 19 to 28 in copper, TiN and AuAl₂, and in an earlier test by 38 in VN."}, "notes": ["The spectrum is that of independent particles, without local fields or spin–orbit coupling. The free electrons' damping isn't calculated, but taken as 0.1 eV. The transitions between bands are smeared by 0.1 eV, and their lifetimes, which would smooth peaks and dips, are left out.", "A reflectance is a flat surface's at normal incidence, and the colour is that of its mirror reflection in daylight. They and ε are means over polarisations. The film is free-standing and has that mean ε, and the sunlight is AM1.5G. The sphere is far smaller than the wavelength, and a value for a range is a mean over photon energy.", "r²SCAN puts the filled d bands of Au too high, so any transitions from them begin too low, in a true metal by some tenths of an eV.", "The lowest plasmon is taken as the first energy at which ε₁ rises through zero with an ε₂ under 2, or under 5 if that zero is sharp."], "caution": "The crystal's structure or ground state is in some doubt; see the notes after the results.", "structure": {"cell": {"a": 4.273, "b": 8.045, "c": 8.458}, "sites": [["Ag", "2a", 0, 0, 0], ["Au", "2a", 0, 0, 0.4843], ["Au", "2b", 0.5, 0, 0.2388], ["Au", "4d", 0, 0.2509, 0.2406], ["Au", "4e", 0.5, 0.2446, 0.9858], ["Sn", "2b", 0.5, 0, 0.7328]], "relaxed_in": "r²SCAN", "starting_structure": "a calculated one from the Alexandria database"}, "values": {"unscreened_plasma_energy_of_free_electrons_eV": 6.88, "least_unscreened_plasma_energy_over_polarisations_eV": 6.64, "polarisation_of_plasmon_and_onset": "none, as they are those of the mean ε", "lowest_plasmon_eV": null, "interband_onset_eV": null, "reflectance_percent": {"450 nm": 56, "550 nm": 73, "633 nm": 79, "650 nm": 80}, "permittivity_at_633_nm": {"ε1": -17, "ε2": 10}, "interband_ε2": {"0.5 eV": 114, "0.75 eV": 50, "1 eV": 37, "1.25 eV": 27, "1.5 eV": 15, "2 eV": 9.2, "3 eV": 7.4, "5 eV": 5.1}, "plasmonic_quality_−ε1/ε2_at_633_nm": 1.6, "colour_CIELAB": {"L*": 88, "a*": 1, "b*": 13, "C*": 13}, "sunlight_absorbed_by_an_opaque_piece_percent": 23, "daylight_through_a_10_nm_film_percent": 37, "width_of_hyperbolic_range_eV": 0.0, "absorption_of_a_small_sphere_in_water_um2_per_um3": {"400 to 700 nm": 25, "700 to 1350 nm": 2.2}, "mean_interband_ε2_from_800_to_2500_nm": 41}, "ground_state": {"method": "r²SCAN", "program": "dft", "energy_above_hull_meV_per_atom": 53, "magnetic_order": "none"}, "notes_on_the_results": {"notes": ["The free electrons' plasma energy is 6.88 eV (6.9 along a, 7.1 along b and 6.6 along c). The mean ε₁ first rises through zero at 5.30 eV, but with an ε₂ of 5.1 that is too damped to count as a plasmon. The mean ε has no plasmon up to 23 eV.", "The mean ε₂ of the transitions between bands is already over 1 at 0.3 eV, the lowest energy that is looked at, so no onset is given.", "At 633 nm, depending on the polarisation, it reflects 77% along a, 80% along b and 80% along c, a contrast of 3 points.", "The absorption of a small sphere of it in water has no strong, clear peak between 0.5 and 5 eV, but rises to 74 μm² per μm³ by 5 eV. The sphere's plasmon needs ε₁ near −3.5 and a small ε₂.", "From 4.96 eV to 6.63 eV, ε₁ is negative for one polarisation and positive for another. But to count as hyperbolic it has to be larger in size than ε₂ in both, and no such range is 0.05 eV wide. Within that stretch it comes nearest at 6.36 eV, where ε is 0.30 + 5.0i along a, −0.29 + 4.9i along b and −0.01 + 4.8i along c.", "The remaining notes are on the crystal's structure and ground state.", "Another structure of this formula, one from Alexandria in space group P-6m2, lies 22 meV per atom below the crystal."]}, "run_times": {"this_property": ["r²SCAN single point with independent-particle optics (8 atoms, 448 k-points, 112-point k-mesh for the optics, 119 bands, k·p interpolation between the k-points): 2.8 min on 4 vCPUs (Intel Xeon)."]}}